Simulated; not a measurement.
{"formula": "AgReBr6", "space_group": "R-3", "property": "magnetic ordering temperature, exchange couplings and magnons", "method": {"name": "r²SCAN linear response, with a classical Monte Carlo", "program": "The DFT code and UppASD 6.0.2"}, "notes": ["These values belong to the calculated collinear order, which may well not be the real one, and another order would have others.", "The spins are turned slightly, with all the electrons free to relax, and the energy is mapped on E = −Σ J e·e over pairs of unit vectors, so a positive J favours parallel spins.", "The Curie–Weiss temperature is much rougher than an ordering temperature, and can have the wrong sign where couplings compete.", "A coupling's neighbours are the number of such pairs that an atom of its first site has, on average.", "The values leave out spin–orbit coupling.", "The remaining notes are on the crystal's structure and ground state.", "Without a U, r²SCAN+rVV10 can turn an insulating oxide or halide with moments into a metal.", "The magnetic orders were compared without spin–orbit coupling, which is strong on Re, and can change which is lowest.", "r²SCAN+rVV10 can give a metal moments that are too large, or that the real one lacks, and can choose the wrong order."], "caution": "Some of these results are doubtful; see the notes after them.", "structure": {"cell": {"a": 6.446, "c": 17.81}, "sites": [["Ag", "3a", 0, 0, 0], ["Re", "3b", 0, 0, 0.5], ["Br", "18f", 0.005, 0.3633, 0.0873]], "relaxed_in": "r²SCAN+rVV10", "starting_structure": "a calculated one from the Open Quantum Materials Database"}, "values": {"curie_temperature_K": 277, "mean_field_temperature_K": 350, "curie_weiss_temperature_K": 350, "model_keeps_the_order": true, "magnon_bandwidth_meV": 117, "spin_wave_stiffness_meV_Å2": 645, "exchange_stiffness_pJ_per_m": 2.4, "mean_spins_with_what_they_induce_μB": {"Re": 2.0}, "chief_couplings": [{"pair": "Re–Re", "distance_Å": 6.45, "neighbours": 6, "J_meV": 6.2}, {"pair": "Re–Re", "distance_Å": 7.01, "neighbours": 6, "J_meV": 8.3}, {"pair": "Re–Re", "distance_Å": 9.52, "neighbours": 6, "J_meV": 1.1}, {"pair": "Re–Re", "distance_Å": 11.5, "neighbours": 6, "J_meV": 0.23}, {"pair": "Re–Re", "distance_Å": 11.5, "neighbours": 6, "J_meV": -0.07}]}, "ground_state": {"method": "r²SCAN+rVV10", "program": "dft", "energy_above_hull_meV_per_atom": 8, "magnetic_order": "ferromagnetic"}, "notes_on_the_results": {"notes": ["An oxide or a halide without a gap is often a false metal, whose couplings can be far from the real crystal's.", "In this calculation it is a metal.", "All of one atom's couplings add up to: Re +90.4 meV. The model fades them out between 12 and 24 Å, and each sum is of the faded ones, though the chief couplings are given whole.", "In the model this order is stable against every small turn, so no spiral, canting or other order lies lower.", "The magnons are from linear spin-wave theory without anisotropy. Their stiffness is the geometric mean of three principal values that run from 550 to 890 meV Å². The higher magnons would be broadened by the electrons' spin flips.", "The response is on a k-mesh of 432 points, with a smearing of 0.1 eV.", "A metal's distant couplings converge slowly. In our test on 142 metals of up to 16 atoms, by the force theorem, a k-mesh 1.5 times as fine, with the couplings faded out by 36 Å, changed the mean-field temperature by a median 1%. It changed those stiffnesses and magnon speeds that we would give as values by a median 3%, and one in ten by over 14%, and it reversed the order's stability against small turns in 9 of the metals.", "The remaining notes are on the crystal's structure and ground state.", "The Re ions lie on a symmetry axis and, by a rough count from the net moment, may have their d level partly filled. Uniform strains that split it led to no clearly lower state, but no run started from a Jahn–Teller distortion that alternates from ion to ion. So r²SCAN+rVV10 could have missed a gap that needs such a distortion, or an order of the orbitals or charges."]}, "run_times": {"this_property": ["r²SCAN single point (8 atoms, 81 k-points, spin-polarised, light settings): 12 s on 4 vCPUs (Intel Xeon).", "r²SCAN single point with exchange couplings (8 atoms, 432 k-points, spin-polarised): 3.3 min on 4 vCPUs (Intel Xeon).", "UppASD, classical Heisenberg Monte Carlo temperature scan with the model's ground state and spin waves (1 spin and 136 couplings per cell, supercells of some thousands of spins): 2.9 min on 2 vCPUs (AMD EPYC).", "Together these used 20 vCPU-minutes."]}}